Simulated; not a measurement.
{"material": "P4/mbm Hf₃Ge₂(110) on P6/mmm TaB₂(10-12)", "family": "joints between two conductors", "design": {"substrate": "TaB2", "film": "Hf3Ge2", "fit": 1}, "method": "One abrupt interface between two stoichiometric slabs in vacuum, at 0 K, with the film strained to the substrate. Indices are on the axes of each space group's standard setting. Each crystal was relaxed beforehand in r²SCAN+rVV10 in VASP. The learned potential PET-MAD ranked its faces and endings, and with D3 chose the arrangement, and but for magnetic metals and some other magnets set the film's thinning and inner displacements and each slab's far face, which DFT holds as they are. r²SCAN+rVV10 in our DFT code (PAW, 480 eV, dipole correction) relaxed up to 6 Å on each side of the interface, and the same atoms of each slab alone, for up to three pairs of endings. The values are those of the pair with the highest work of separation less the cost of its two cuts, which is the potential's less what the bare slabs gain in DFT.", "check_against_measurements": {"summary": "The works were compared with published values for 30 pairs. The 6 pairs of solid elements, whose values rest on estimated surface energies, were 0.27 J/m² off (root mean square), but the 24 of a metal on a carbide, nitride or boride, mostly measured as liquid drops and then raised by 28% (the median by which the solid metals' calculated surface energies exceed their liquids' measured surface tensions), were 1.3 J/m² too high on average, and their differences hardly beat predicting none (1.15 against 1.26 J/m²). The work functions of 41 faces, nearly all of elements, were 0.31 eV off, and 0.11 eV too low on average. Works between other compounds, and the distance, are unchecked. About a fifth of the library was added after this comparison: most of its magnets, ordered alloys and semimetals, every crystal of over 24 atoms, and those with Pr, Nd or a noble gas.", "properties": {"work of separation": {"bar": "missed, with an error in a change of 1.18 J/m², against a bar of 0.45 and 1.44 for predicting no change", "least_change_taken_as_resolved": "1.45 J/m²"}, "contact potential": {"bar": "missed, with an error in a change of 0.41 eV, against a bar of 0.30 and 0.82 for predicting no change", "least_change_taken_as_resolved": "0.45 eV"}}}, "warnings": ["Nothing tests how far the two crystals would react in time, or whether this interface could be grown. Other faces, endings or oxygen contents can give very different values."], "caution": "Some of these results are doubtful; see the notes after them.", "substrate": {"formula": "TaB2", "space_group": "P6/mmm", "lattice_lengths_A": [3.082, 3.082, 3.31], "face": "(10-12)", "cells_in_the_ending": 1, "outer_planes_before_relaxing": "Ta, B at 0.5 Å, B at 0.9 Å, Ta at 1.4 Å", "on_the_relaxed_bare_face": "each element's outermost atom lies at a depth of 0.0 Å for Ta and 0.2 Å for B", "bare_work_function_eV": 4.11}, "film": {"formula": "Hf3Ge2", "space_group": "P4/mbm", "lattice_lengths_A": [7.088, 7.088, 3.684], "face": "(110)", "cells_in_the_ending": 1, "outer_planes_before_relaxing": "Ge, Hf at 0.4 Å, Hf₂ at 1.2 Å, Hf at 2.0 Å", "on_the_relaxed_bare_face": "each element's outermost atom lies at a depth of 0.0 Å for Ge and 0.4 Å for Hf", "note": "The lattice lengths are the unstrained crystal's, and the bare levels the strained film's.", "bare_work_function_eV": 4.32}, "fit": "3 cells of Hf₃Ge₂(110) on 6 of TaB₂(10-12), with [001] along [2-20-1], in 116.2 Å² and 234 atoms; the film is strained by +4.8% and +0.1% in the plane and −1.5% along its normal", "values": {"work_of_separation_J_per_m2": 4.14, "shortest_distance_across_A": 2.04, "contact_potential_eV": 0.21}, "standard_errors": {"work_of_separation_J_per_m2": 0.06, "contact_potential_eV": 0.44, "shortest_distance_across_A": 0.14}, "definitions": {"work_of_separation_J_per_m2": "The energy to part the interface into two relaxed slabs, with the film still strained.", "shortest_distance_across_A": "The shortest distance between an atom of the substrate and one of the film.", "contact_potential_eV": "The film's work function less the substrate's, on the bare faces that join.", "standard_errors": "Rough allowances for tied endings, a field in a slab, charge in r²SCAN's bands or a semimetal's gap on the k-mesh. They aren't statistical, and leave out the method's own error."}, "search": ["the learned potential PET-MAD, with D3's dispersion, relaxed 64 placings of 6 pairs of endings, and has a work of separation of 4.43 J/m² for this one", "TaB₂ ends, before relaxing and in one cell of its face, in Ta, B at 0.5 Å, B at 0.9 Å, Ta at 1.4 Å", "Hf₃Ge₂ ends, before relaxing and in one cell of its face, in Ge, Hf at 0.4 Å, Hf₂ at 1.2 Å, Hf at 2.0 Å"], "other_endings": ["in the same DFT with TaB₂ ending in B, B at 0.5 Å, Ta at 0.9 Å, B at 1.4 Å, which ranks 0.16 J/m² behind: contact potential −0.66 eV and work of separation 4.02 J/m², with a bare work function of 4.99 eV for TaB₂ and Hf–B nearest across (its joined cell's furthest atom, of Ge, moved 2.76 Å; less sure, for a rearranged joined cell, a rearranged bare slab and the start of a reaction or of mixing)", "in the same DFT with Hf₃Ge₂ ending in HfGe, Ge at 1.3 Å, Hf at 1.7 Å, Hf₂ at 2.5 Å (the cut goes through a plane of Hf₂Ge₂, and leaves it partly filled, with HfGe), which ranks 0.85 J/m² behind: contact potential +0.23 eV and work of separation 3.20 J/m², with a bare work function of 4.34 eV for Hf₃Ge₂ and Hf–B nearest across (its joined cell's furthest atom, of Ge, moved 2.54 Å; less sure, for a rearranged joined cell and the start of a reaction or of mixing)", "another pair of endings ties with the first, in this ranking or in the potential's alone, so its values could have come first"], "bonding": "shortest distance across 2.04 Å (Ge–B, the film's atom first); contacts within 1.17 times their covalent radii and 0.7 Å of both atoms' shortest: Ge–B 2.6 per nm² at 2.04–2.29 Å, Hf–B 9.5 per nm² at 2.44–2.77 Å, Ge–Ta 5.2 per nm² at 2.64–3.37 Å, Hf–Ta 15.5 per nm² at 2.81–3.47 Å", "structure": {"cell_A": [[9.246, 6.281, 0.0], [-9.246, 6.281, 0.0], [0.0, 0.0, 38.4]], "symbols": "B B Ta B B Ta B B Ta B B Ta B B Ta B B Ta B B Ta B B Ta B B Ta B B Ta B B Ta B B Ta B B Ta B B Ta B B Ta B B Ta B B Ta B B Ta B B Ta B B Ta B B Ta B B Ta B B Ta B B Ta B B Ta B B Ta B B Ta B B Ta B B Ta B B Ta B B Ta B B Ta B B Ta B B Ta B B Ta B B Ta B B Ta B B Ta B B Ta B B Ta B B Ta B B Ta B B Ta B B Ta B B Ta B B Ta B B Ta B B Ta Hf Hf Ge Ge Ge Hf Hf Hf Hf Ge Hf Hf Ge Ge Ge Hf Hf Hf Hf Ge Hf Hf Ge Ge Ge Hf Hf Hf Hf Ge Hf Hf Ge Ge Ge Hf Hf Hf Hf Ge Hf Hf Ge Ge Ge Hf Hf Hf Hf Ge Hf Hf Ge Ge Ge Hf Hf Hf Hf Ge Hf Hf Ge Ge Ge Hf Hf Hf Hf Ge Hf Hf Ge Ge Ge Hf Hf Hf Hf Ge Hf Hf Ge Ge Ge Hf Hf Hf Hf Ge", "substrate_atoms": 144, "positions_from_the_learned_potential_A": [[6.17, 4.45, 6.67], [4.62, 5.24, 6.92], [-4.62, 9.26, 7.5], [-4.62, 6.8, 7.72], [-6.16, 7.55, 8.17], [6.16, 5.21, 8.85], [-3.08, 9.07, 9.28], [4.62, 3.58, 9.74], [-4.62, 7.48, 10.18], [4.62, 5.12, 10.68], [3.08, 5.88, 11.14], [-3.08, 9.77, 11.59], [-3.08, 7.38, 12.06], [-4.62, 8.14, 12.54], [4.61, 5.74, 13.01], [4.61, 3.36, 13.49], [3.08, 4.12, 13.97], [-3.07, 8.04, 14.41], [6.14, 5.64, 14.86], [-4.61, 6.41, 15.29], [4.61, 4.02, 15.84], [-4.63, 7.95, 16.28], [3.04, 2.32, 16.82], [-6.15, 6.3, 17.03], [0.0, 10.73, 6.67], [7.71, 5.24, 6.92], [-1.54, 9.26, 7.5], [-1.54, 6.8, 7.72], [-3.08, 7.55, 8.17], [0.0, 11.49, 8.85], [0.0, 9.07, 9.28], [-1.54, 9.86, 9.74], [-1.54, 7.48, 10.18], [-1.54, 11.4, 10.68], [6.16, 5.88, 11.14], [0.0, 9.77, 11.59], [0.01, 7.38, 12.07], [-1.53, 8.13, 12.54], [7.7, 5.74, 12.99], [-1.54, 9.64, 13.45], [-3.1, 10.4, 13.93], [0.02, 8.04, 14.43], [-0.0, 11.92, 14.81], [-1.52, 6.42, 15.31], [-1.54, 10.32, 15.7], [-1.53, 8.01, 16.29], [-3.11, 8.7, 16.75], [-3.05, 6.37, 17.03], [3.08, 4.45, 6.67], [1.54, 5.24, 6.92], [1.54, 2.97, 7.5], [-7.7, 6.8, 7.72], [0.0, 1.27, 8.17], [3.08, 5.21, 8.85], [3.08, 2.79, 9.28], [1.54, 3.58, 9.74], [1.54, 1.2, 10.18], [1.54, 5.12, 10.68], [0.0, 5.88, 11.14], [3.08, 3.49, 11.59], [-6.16, 7.39, 12.06], [1.55, 1.85, 12.53], [1.55, 5.75, 13.03], [1.55, 3.37, 13.49], [0.01, 4.13, 13.94], [-6.17, 8.03, 14.41], [3.08, 5.65, 14.91], [-7.72, 6.41, 15.29], [1.53, 4.02, 15.81], [1.51, 1.65, 16.3], [-0.02, 2.37, 16.75], [-0.05, 0.05, 17.0], [-6.16, 4.45, 6.67], [-7.7, 5.24, 6.92], [1.54, 9.26, 7.5], [1.54, 6.8, 7.72], [0.0, 7.55, 8.17], [-6.16, 5.21, 8.85], [3.08, 9.07, 9.28], [1.54, 9.86, 9.74], [1.54, 7.48, 10.18], [1.54, 11.4, 10.68], [0.0, 12.16, 11.14], [3.08, 9.77, 11.59], [3.08, 7.38, 12.07], [1.54, 8.13, 12.54], [-7.7, 5.74, 12.99], [1.54, 9.64, 13.48], [0.01, 10.4, 13.91], [3.07, 8.02, 14.43], [-6.17, 5.63, 14.82], [1.56, 6.42, 15.4], [1.55, 10.31, 15.8], [1.58, 8.0, 16.4], [0.04, 8.73, 16.77], [-0.01, 6.44, 17.13], [-3.08, 4.45, 6.67], [-4.62, 5.24, 6.92], [4.62, 9.26, 7.5], [4.62, 6.8, 7.72], [3.08, 7.55, 8.17], [-3.08, 5.21, 8.85], [-3.08, 2.79, 9.28], [-4.62, 3.58, 9.74], [4.62, 7.48, 10.18], [-4.62, 5.12, 10.68], [-6.16, 5.88, 11.14], [-3.08, 3.49, 11.59], [6.16, 7.38, 12.05], [4.61, 8.13, 12.53], [-4.62, 5.74, 12.99], [-4.63, 3.36, 13.46], [3.08, 10.4, 13.93], [6.15, 8.01, 14.37], [-3.07, 5.65, 14.83], [4.62, 6.42, 15.35], [-4.62, 4.03, 15.74], [4.6, 7.99, 16.34], [3.11, 8.73, 16.83], [3.14, 6.4, 17.21], [0.0, 4.45, 6.67], [-1.54, 5.24, 6.92], [-1.54, 2.97, 7.5], [7.71, 6.8, 7.72], [6.16, 7.55, 8.17], [0.0, 5.21, 8.85], [0.0, 2.79, 9.28], [-1.54, 3.58, 9.74], [-1.54, 1.2, 10.18], [-1.54, 5.12, 10.68], [-3.08, 5.88, 11.14], [-0.0, 3.49, 11.59], [0.0, 1.1, 12.05], [-1.54, 1.85, 12.52], [-1.53, 5.74, 13.0], [-1.54, 3.36, 13.46], [-3.08, 4.12, 13.91], [0.0, 1.74, 14.37], [0.02, 5.66, 14.88], [7.68, 6.41, 15.27], [-1.54, 4.03, 15.73], [-1.54, 1.68, 16.23], [-3.09, 2.44, 16.6], [6.18, 6.38, 17.11], [-0.32, 7.97, 31.49], [6.62, 4.77, 31.49], [2.34, 7.46, 31.73], [3.97, 5.28, 31.73], [0.07, 10.56, 30.62], [1.61, 5.33, 30.16], [7.78, 6.37, 29.22], [1.61, 8.47, 29.22], [-1.47, 9.51, 28.49], [3.16, 6.37, 28.1], [2.65, 3.91, 26.78], [0.58, 6.74, 26.78], [-0.75, 11.66, 26.78], [0.9, 9.46, 26.78], [3.16, 6.37, 25.49], [-1.47, 9.51, 25.11], [1.61, 8.46, 24.31], [7.78, 6.37, 24.31], [1.61, 5.32, 23.51], [0.1, 10.54, 23.18], [-0.45, 8.06, 21.94], [6.77, 4.66, 22.0], [2.26, 7.48, 21.74], [3.98, 5.3, 21.8], [-0.04, 10.38, 20.65], [1.55, 5.37, 20.03], [7.84, 6.27, 19.52], [1.53, 8.3, 18.95], [-1.5, 9.3, 18.51], [2.94, 3.94, 18.16], [-3.4, 5.87, 31.49], [3.54, 2.68, 31.49], [-0.75, 5.36, 31.73], [0.88, 3.19, 31.73], [-3.01, 8.46, 30.62], [-1.47, 3.23, 30.16], [4.69, 4.27, 29.22], [-1.47, 6.38, 29.22], [-4.55, 7.42, 28.49], [0.07, 4.28, 28.1], [-0.43, 1.81, 26.78], [-2.51, 4.65, 26.78], [-3.84, 9.56, 26.78], [-2.18, 7.37, 26.78], [0.07, 4.28, 25.49], [-4.55, 7.42, 25.11], [-1.47, 6.37, 24.31], [4.7, 4.28, 24.31], [-1.47, 3.23, 23.51], [-3.02, 8.46, 23.19], [-3.54, 6.01, 21.9], [3.69, 2.59, 21.85], [-0.71, 5.38, 21.91], [1.0, 3.13, 21.75], [-2.93, 8.53, 20.69], [-1.43, 3.23, 20.47], [5.14, 4.64, 19.35], [-1.66, 6.26, 19.52], [-4.6, 8.04, 18.73], [-0.28, 4.02, 18.2], [2.76, 10.06, 31.49], [0.46, 0.58, 31.49], [-3.83, 3.27, 31.73], [7.05, 7.38, 31.73], [-6.09, 6.37, 30.62], [4.69, 7.42, 30.16], [1.61, 2.18, 29.22], [-4.55, 4.28, 29.22], [-7.63, 5.32, 28.49], [-3.01, 2.18, 28.1], [5.74, 6.0, 26.78], [3.66, 8.84, 26.78], [-6.92, 7.47, 26.78], [-5.27, 5.27, 26.78], [-3.01, 2.18, 25.49], [-7.63, 5.33, 25.11], [-4.55, 4.28, 24.31], [1.61, 2.19, 24.31], [4.7, 7.42, 23.51], [-6.1, 6.37, 23.12], [2.67, 10.18, 21.79], [0.59, 0.42, 21.86], [-3.89, 3.31, 21.81], [7.03, 7.37, 21.91], [-6.05, 6.45, 20.46], [4.58, 7.45, 20.15], [1.36, 1.86, 18.91], [-4.44, 4.51, 19.06], [1.58, 11.28, 18.91], [-2.77, 2.24, 18.57]], "relaxed_positions_A": [[6.17, 4.45, 6.67], [4.62, 5.24, 6.92], [-4.62, 9.26, 7.5], [-4.62, 6.8, 7.72], [-6.16, 7.55, 8.17], [6.16, 5.21, 8.85], [-3.08, 9.07, 9.28], [4.62, 3.58, 9.74], [-4.62, 7.48, 10.18], [4.62, 5.12, 10.68], [3.08, 5.88, 11.14], [-3.08, 9.77, 11.59], [-3.08, 7.39, 12.06], [-4.62, 8.14, 12.54], [4.61, 5.75, 13.02], [4.62, 3.39, 13.49], [3.08, 4.13, 14.01], [-3.08, 8.04, 14.4], [6.14, 5.66, 14.88], [-4.61, 6.42, 15.33], [4.62, 4.03, 15.86], [-4.63, 7.96, 16.3], [3.05, 2.36, 16.83], [-6.16, 6.35, 17.06], [0.0, 10.73, 6.67], [7.71, 5.24, 6.92], [-1.54, 9.26, 7.5], [-1.54, 6.8, 7.72], [-3.08, 7.55, 8.17], [0.0, 11.49, 8.85], [0.0, 9.07, 9.28], [-1.54, 9.86, 9.74], [-1.54, 7.48, 10.18], [-1.54, 11.4, 10.68], [6.16, 5.88, 11.14], [0.0, 9.77, 11.59], [0.01, 7.39, 12.07], [-1.54, 8.14, 12.53], [7.7, 5.76, 12.98], [-1.54, 9.66, 13.45], [-3.1, 10.41, 13.94], [0.02, 8.04, 14.41], [0.0, 11.93, 14.84], [-1.52, 6.42, 15.31], [-1.55, 10.32, 15.67], [-1.53, 8.04, 16.32], [-3.09, 8.74, 16.75], [-3.05, 6.41, 17.06], [3.08, 4.45, 6.67], [1.54, 5.24, 6.92], [1.54, 2.97, 7.5], [-7.7, 6.8, 7.72], [0.0, 1.27, 8.17], [3.08, 5.21, 8.85], [3.08, 2.79, 9.28], [1.54, 3.58, 9.74], [1.54, 1.2, 10.18], [1.54, 5.12, 10.68], [0.0, 5.88, 11.14], [3.08, 3.49, 11.59], [-6.16, 7.39, 12.07], [1.55, 1.87, 12.52], [1.54, 5.75, 13.02], [1.55, 3.38, 13.49], [0.01, 4.14, 13.95], [-6.16, 8.03, 14.4], [3.09, 5.67, 14.94], [-7.71, 6.43, 15.32], [1.53, 4.05, 15.82], [1.52, 1.68, 16.33], [-0.03, 2.4, 16.77], [-0.04, 0.09, 17.02], [-6.16, 4.45, 6.67], [-7.7, 5.24, 6.92], [1.54, 9.26, 7.5], [1.54, 6.8, 7.72], [0.0, 7.55, 8.17], [-6.16, 5.21, 8.85], [3.08, 9.07, 9.28], [1.54, 9.86, 9.74], [1.54, 7.48, 10.18], [1.54, 11.4, 10.68], [0.0, 12.16, 11.14], [3.08, 9.77, 11.59], [3.08, 7.39, 12.08], [1.54, 8.14, 12.53], [-7.7, 5.75, 12.99], [1.54, 9.66, 13.49], [0.01, 10.41, 13.93], [3.08, 8.03, 14.42], [-6.17, 5.65, 14.87], [1.56, 6.44, 15.43], [1.55, 10.32, 15.82], [1.57, 8.03, 16.43], [0.03, 8.78, 16.8], [-0.03, 6.48, 17.12], [-3.08, 4.45, 6.67], [-4.62, 5.24, 6.92], [4.62, 9.26, 7.5], [4.62, 6.8, 7.72], [3.08, 7.55, 8.17], [-3.08, 5.21, 8.85], [-3.08, 2.79, 9.28], [-4.62, 3.58, 9.74], [4.62, 7.48, 10.18], [-4.62, 5.12, 10.68], [-6.16, 5.88, 11.14], [-3.08, 3.49, 11.59], [6.16, 7.38, 12.06], [4.61, 8.14, 12.52], [-4.62, 5.75, 13.01], [-4.63, 3.37, 13.47], [3.08, 10.41, 13.95], [6.16, 8.03, 14.37], [-3.07, 5.65, 14.86], [4.62, 6.43, 15.38], [-4.62, 4.05, 15.74], [4.59, 8.01, 16.35], [3.1, 8.77, 16.87], [3.13, 6.43, 17.22], [0.0, 4.45, 6.67], [-1.54, 5.24, 6.92], [-1.54, 2.97, 7.5], [7.71, 6.8, 7.72], [6.16, 7.55, 8.17], [0.0, 5.21, 8.85], [0.0, 2.79, 9.28], [-1.54, 3.58, 9.74], [-1.54, 1.2, 10.18], [-1.54, 5.12, 10.68], [-3.08, 5.88, 11.14], [0.0, 3.49, 11.59], [0.0, 1.11, 12.06], [-1.54, 1.86, 12.52], [-1.53, 5.75, 13.0], [-1.54, 3.38, 13.45], [-3.09, 4.13, 13.93], [0.01, 1.75, 14.37], [0.02, 5.68, 14.9], [7.69, 6.42, 15.29], [-1.52, 4.03, 15.7], [-1.54, 1.7, 16.24], [-3.1, 2.46, 16.63], [6.19, 6.41, 17.13], [-0.36, 8.05, 31.57], [6.58, 4.85, 31.58], [2.3, 7.54, 31.82], [3.93, 5.36, 31.82], [0.03, 10.63, 30.7], [1.57, 5.4, 30.25], [7.74, 6.44, 29.3], [1.57, 8.55, 29.3], [-1.51, 9.59, 28.57], [3.12, 6.45, 28.18], [2.61, 3.98, 26.87], [0.54, 6.82, 26.87], [-0.79, 11.74, 26.87], [0.86, 9.54, 26.86], [3.12, 6.45, 25.57], [-1.51, 9.59, 25.2], [1.57, 8.54, 24.4], [7.74, 6.45, 24.4], [1.57, 5.4, 23.6], [0.07, 10.63, 23.27], [-0.48, 8.12, 22.01], [6.72, 4.76, 22.06], [2.22, 7.53, 21.83], [3.94, 5.37, 21.87], [-0.09, 10.49, 20.75], [1.48, 5.43, 20.07], [7.83, 6.39, 19.56], [1.45, 8.31, 19.05], [-1.51, 9.57, 18.52], [2.91, 3.98, 18.22], [-3.44, 5.95, 31.57], [3.5, 2.76, 31.58], [-0.79, 5.44, 31.82], [0.84, 3.27, 31.82], [-3.05, 8.54, 30.7], [-1.51, 3.31, 30.25], [4.65, 4.35, 29.3], [-1.51, 6.45, 29.3], [-4.59, 7.49, 28.57], [0.03, 4.36, 28.18], [-0.47, 1.89, 26.87], [-2.55, 4.73, 26.87], [-3.88, 9.64, 26.87], [-2.22, 7.45, 26.86], [0.03, 4.36, 25.57], [-4.59, 7.5, 25.2], [-1.51, 6.45, 24.4], [4.66, 4.36, 24.4], [-1.51, 3.31, 23.6], [-3.07, 8.55, 23.26], [-3.57, 6.11, 21.93], [3.66, 2.65, 21.89], [-0.76, 5.45, 21.97], [0.96, 3.24, 21.82], [-2.93, 8.66, 20.72], [-1.49, 3.31, 20.54], [5.1, 4.72, 19.42], [-1.66, 6.39, 19.57], [-4.56, 8.11, 18.76], [-0.45, 4.12, 18.23], [2.72, 10.14, 31.57], [0.42, 0.66, 31.58], [-3.87, 3.35, 31.82], [7.01, 7.46, 31.82], [-6.13, 6.45, 30.7], [4.65, 7.5, 30.25], [1.57, 2.26, 29.3], [-4.59, 4.36, 29.3], [-7.67, 5.4, 28.57], [-3.05, 2.26, 28.18], [5.7, 6.08, 26.87], [3.62, 8.91, 26.87], [-6.96, 7.55, 26.87], [-5.31, 5.35, 26.86], [-3.05, 2.26, 25.57], [-7.67, 5.4, 25.2], [-4.59, 4.35, 24.4], [1.57, 2.26, 24.4], [4.66, 7.49, 23.6], [-6.14, 6.45, 23.17], [2.61, 10.26, 21.85], [0.56, 0.51, 21.91], [-3.94, 3.39, 21.89], [7.0, 7.45, 21.96], [-6.1, 6.51, 20.43], [4.53, 7.55, 20.23], [1.27, 1.96, 19.03], [-4.4, 4.55, 19.17], [1.51, 11.26, 18.94], [-2.86, 2.3, 18.65]], "largest_force_eV_per_A": 0.056}, "notes_on_the_results": {"warnings": ["The joined cell has rearranged, moving an atom of Ge in Hf₃Ge₂ by 2.5 Å, and another search could end elsewhere.", "Alone, the slab of Hf₃Ge₂ has rearranged, moving an atom of Ge by 2.9 Å, much as in the joined cell. Its bare levels are that slab's, and the work is measured against it."]}, "run_times": ["structure search with the learned potential PET-MAD and D3 (234 atoms): 915 s on 16 vCPUs (AMD EPYC).", "r²SCAN+rVV10 relaxation of a slab in our DFT code, 7 runs (90 to 234 atoms): 180 to 1,981 s each on 16 vCPUs (AMD EPYC, Intel Xeon).", "r²SCAN+rVV10 single point of a slab in our DFT code, 3 runs (234 atoms): 479 to 2,009 s each on 60 vCPUs (Intel Xeon).", "r²SCAN+rVV10 single point of a slab in our DFT code, 4 runs (90 to 144 atoms): 81 to 365 s each on 16 vCPUs (AMD EPYC)."]}